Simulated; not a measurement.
{"title": "On bare bixbyite Y₂O₃(111), one Y atom takes 3 Cl and then 1 py", "sort": "ligand addition", "process": "A model of a step in thermal atomic layer etching. Materials and reagents are varied systematically, so this pair needn't be a known or workable etch.", "surface": "bare bixbyite Y₂O₃(111). The reacting atom is one of the top Y atoms, chosen for its low coordination. It starts with 5 O as neighbours.", "notation": "Each energy is that of its equation's right side less the left, so it's negative where energy is released. What isn't in square brackets is a gas. py is pyridine.", "series": [{"series": "On oxides, a metal atom takes 3 Cl and then 1 py", "what_changes": "the surface", "here": "bare bixbyite Y₂O₃(111)"}, {"series": "On the (111) face of a bixbyite oxide, a metal atom takes 3 Cl and then 1 py", "what_changes": "the compound", "here": "Y₂O₃"}, {"series": "On bare bixbyite Y₂O₃(111), one Y atom takes 3 Cl and then 1 of a neutral base", "what_changes": "the ligand", "here": "py"}, {"series": "On bare bixbyite Y₂O₃(111), one Y atom takes 3 Cl and then one py after another", "what_changes": "their number", "here": 1}], "method": {"slab": "The slab was cut from the bulk crystal, with 3 trilayers, of which the lowest is held. Its back is bare and relaxed. For this record DFT relaxed all but the 40 held atoms of the slab's 120 (Y₄₈O₇₂), in a periodic cell of 14.97 by 14.97 Å at 120° (1.94 nm²) that is 27.5 Å high.", "dft": "Plane-wave PAW DFT in our DFT code, with a cutoff of 570 eV (around which the plane waves fade out), the Γ point alone, Gaussian smearing of 0.02 eV and a dipole correction. Each gas is one molecule in a box, at the same cutoff. Structures were converged on r²SCAN+rVV10's own forces, to 0.03 eV/Å unless a doubt says otherwise, by our optimiser, in which a learned potential only chooses the next point. Each energy is then a single point with a search for lower electronic states, magnetic ones included. The values in HSE06-D3(BJ), rev-vdW-DF2, RPBE and ωB97M-V are such single points on r²SCAN+rVV10's structures, and not those methods' own minima or saddles. RPBE has no dispersion term, so can put a state that dispersion binds, as it does a large adsorbed molecule, far too high.", "search": "Each changed surface was searched with the potential PET-MAD-S 1.6, learned from r²SCAN without spin, with D3(BJ) added, in 480 to 816 relaxations from random starts, short hot dynamics, ligands placed anew, hops of anions and hops of protons. Only forms in which every ligand is whole and bonded to the reacting atom, and no other metal atom has moved by over 1.6 Å, were counted. Those counts include a deeper search, from new starts and with more moves of anions, for the surface with 3 Cl on its Y atom and 3 H on its O atoms, the surface with 3 Cl and 1 py on its Y atom and 3 H on its O atoms and the surface without its Y atom and with 3 H in its place. Some of its starts had the Cl and OH where other ligands' searches had put them. The vacancy was also searched without the limit on moves, which gained 0.1 eV at most. Molecules' shapes and spins were searched with the learned potential OrbMol-v2. DFT relaxed the lowest one or few of each, and its own lowest is given. A lower form may exist.", "crystal": "The bulk crystal is Y₂O₃ in the space group Ia-3, relaxed in r²SCAN+rVV10, with a 3×3×3 mesh of k-points."}, "known_errors": ["This sort of step hasn't been checked against measurements on surfaces.", "A search with twice the effort and another seed led DFT to a form of one of the changed surfaces over 0.1 eV lower in 11 of 46 repeated cases (by up to 1.33 eV). Those repeats were made without any deeper search. On halides, slabs with 1.5 to 2.1 times the atoms changed 12 cases' energies by 0.076 eV on average (2.1% of their mean size), and by at most 0.22. VASP, on the same structures and where it found the same total moments, changed 26 cases' energies by 0.035 eV on average (1.3% of their mean size), and by at most 0.18. A finer k-mesh changed 24 cases' energies by 0.007 eV on average (0.2% of their mean size), and by at most 0.08.", "With two or more ligands on the atom, one search alone can miss a far lower form. ", "Molecules and crystals passed our check of the changes between like cases, against measured or tabulated enthalpies, which include the vibrations that these energies lack. r²SCAN+rVV10's mean errors, with their shares of the enthalpies' mean size, were 0.17 eV (5%) for 19 sublimations of halides, 0.10 eV (9%) for 13 gaseous dimers and adducts, 0.31 eV (33%) for 9 gas reactions that each exchange two to four F for Cl (half of it from InF₃ alone) and 0.33 eV (35%) for 4 reactions that form gaseous acetylacetonates. In the first two groups its values mostly lie above the enthalpies. On r²SCAN+rVV10's structures the four shares were 4, 8, 50 and 52% in HSE06-D3(BJ); 11, 10, 39 and 46% in rev-vdW-DF2; 43, 42, 41 and 53% in RPBE; 4, 5, 35 and 24% in ωB97M-V.", "Energies are electronic ones, extrapolated to no smearing, with no zero-point, thermal or entropy terms and no spin–orbit coupling. They hold for this slab and coverage, and the slab's size wasn't varied for this case.", "These are differences between minima. No barrier was calculated, nor any decomposition of the ligands, and each gas is the one written molecule, though some would condense or form larger ones."], "values": [{"quantity": "energy to take up the last ligand", "definition": "[the surface with 3 Cl on its Y atom and 3 H on its O atoms] + pyridine → [the surface with 3 Cl and 1 py on its Y atom and 3 H on its O atoms]", "eV": {"r²SCAN+rVV10": -0.41, "HSE06-D3(BJ)": -0.42, "rev-vdW-DF2": -0.44, "RPBE": -0.12, "ωB97M-V": -0.57}, "agreement": "The 4 methods with dispersion agree on the sign, and span 0.16 eV, or 39% of r²SCAN+rVV10's value. RPBE, without dispersion, has the same sign as r²SCAN+rVV10."}, {"quantity": "energy for the atom to leave with its ligands", "definition": "[the surface with 3 Cl and 1 py on its Y atom and 3 H on its O atoms] → [the surface without its Y atom and with 3 H in its place] + YCl₃(py)", "eV": {"r²SCAN+rVV10": 6.59, "HSE06-D3(BJ)": 6.71, "rev-vdW-DF2": 5.91, "RPBE": 3.75, "ωB97M-V": 7.0}, "agreement": "The 4 methods with dispersion agree on the sign, and span 1.09 eV, or 17% of r²SCAN+rVV10's value. RPBE, without dispersion, has the same sign as r²SCAN+rVV10."}, {"quantity": "energy of the whole removal from this site", "definition": "[the starting surface] + 3 HCl + pyridine → [the surface without its Y atom and with 3 H in its place] + YCl₃(py)", "eV": {"r²SCAN+rVV10": -1.86, "HSE06-D3(BJ)": -1.84, "rev-vdW-DF2": -1.68, "RPBE": -1.95, "ωB97M-V": -1.73}, "agreement": "The 4 methods with dispersion agree on the sign, and span 0.18 eV, or 10% of r²SCAN+rVV10's value. RPBE, without dispersion, has the same sign as r²SCAN+rVV10."}, {"quantity": "energy of the whole removal from the bulk crystal", "definition": "[one Y atom's share of the bulk crystal] + 3 HCl + pyridine → YCl₃(py) + 1.5 H₂O", "eV": {"r²SCAN+rVV10": -0.45, "HSE06-D3(BJ)": -0.43, "rev-vdW-DF2": -0.44, "RPBE": -1.07, "ωB97M-V": -0.35}, "agreement": "The 4 methods with dispersion agree on the sign, and span 0.10 eV, or 22% of r²SCAN+rVV10's value. RPBE, without dispersion, has the same sign as r²SCAN+rVV10."}], "notes": ["In the search for the surface with 3 Cl on its Y atom and 3 H on its O atoms, the learned potential met a form 0.67 eV below its own lowest, in which a ligand was no longer bonded to the reacting atom, and which DFT didn't calculate. That form was passed over, so the state may be metastable.", "With 3 Cl, 3 of the surface's own O have changed site. That state's energy includes this, on which the methods can differ much.", "In the search for the surface with 3 Cl and 1 py on its Y atom and 3 H on its O atoms, the learned potential met a form 0.93 eV below its own lowest, in which a ligand was no longer bonded to the reacting atom, and which DFT didn't calculate. That form was passed over, so the state may be metastable.", "With 3 Cl and 1 py, 1 Cl lies under the surface, and no way there was calculated. So that state's energy isn't that of binding on top.", "With 3 Cl and 1 py, 2 of the surface's own O have changed site. That state's energy includes this, on which the methods can differ much."], "states": {"about": "All of these are r²SCAN+rVV10's, unless a key names another method. An atom's number is its place in the cell, and a bonded neighbour is any atom within about 1.3 times the sum of the covalent radii. A slab's gap and edges are those of the whole thin slab at its k-points, surface states and underside included, so they aren't the material's own. Where a molecule has no bound empty level, its LUMO is a state of its box. The dipole is the whole cell's, and is positive where its positive end is on top. Numbers differ from state to state. Positions are those of the reacting atom, its ligands and their bonded neighbours, or of the atoms around a vacancy, with the vacuum along +z.", "each": [{"state": "the starting surface", "formula": "Y₄₈O₇₂", "bonded_neighbours_Å": {"Y106": "O115 2.18, O80 2.20, O111 2.24, O109 2.24, O88 2.40"}, "bonds_that_tie_it_to_the_surface_Å": {"Y106": [2.18, 2.2, 2.24, 2.24, 2.4]}, "bader_charges_e": {"Y106": 2.19}, "gap_eV": {"r²SCAN+rVV10": 3.51, "HSE06-D3(BJ)": 4.38}, "band_edges_from_the_vacuum_eV": {"r²SCAN+rVV10": {"highest_filled": -5.7, "lowest_empty": -2.19}, "HSE06-D3(BJ)": {"highest_filled": -6.37, "lowest_empty": -1.99}}, "dipole_e_Å": 0.0, "positions_Å": "O80 9.28 3.36 11.06; O88 9.46 0.75 12.39; Y106 9.36 3.00 13.22; O109 7.29 2.23 13.59; O111 9.39 5.20 13.59; O115 11.37 2.33 13.72"}, {"state": "the surface with 3 Cl on its Y atom and 3 H on its O atoms", "formula": "Y₄₈H₃O₇₂Cl₃", "other_starts_relaxed_by_dft_lie_higher_by_eV": [0.62, 0.99, 1.55, 1.57, 1.78, 1.83], "bonded_neighbours_Å": {"Y106": "O109 2.10, O111 2.15, O88 2.21, Cl125 2.77, Cl121 2.79, Cl126 2.86", "H122": "O80 0.96", "H123": "O115 0.96", "H124": "O120 0.96"}, "bonds_that_tie_it_to_the_surface_Å": {"Y106": [2.1, 2.15, 2.21]}, "ligands'_bonds_to_metal_atoms_Å": ["Cl: Cl121–Y98 2.84, Cl121–Y103 2.80, Cl121–Y106 2.79", "Cl: Cl125–Y99 2.79, Cl125–Y106 2.77, Cl125–Y107 2.94", "Cl: Cl126–Y101 2.78, Cl126–Y104 2.82, Cl126–Y106 2.86"], "rise_from_its_starting_place_Å": -0.03, "bader_charges_e": {"Y106": 2.16, "Cl121": -0.8, "Cl125": -0.8, "Cl126": -0.8, "sum over the ligands": -2.4}, "gap_eV": {"r²SCAN+rVV10": 3.58, "HSE06-D3(BJ)": 4.45}, "dipole_e_Å": 0.04}, {"state": "the surface with 3 Cl and 1 py on its Y atom and 3 H on its O atoms", "formula": "Y₄₈C₅H₈NO₇₂Cl₃", "other_starts_relaxed_by_dft_lie_higher_by_eV": [0.0, 1.0, 1.88, 2.01, 2.02, 2.19], "bonded_neighbours_Å": {"Y106": "O115 2.15, O111 2.20, O88 2.27, N127 2.47, Cl124 2.70, Cl122 2.94, Cl123 3.15", "H121": "O109 0.96", "H125": "O80 0.96", "H126": "O119 0.96"}, "bonds_that_tie_it_to_the_surface_Å": {"Y106": [2.15, 2.2, 2.27]}, "ligands'_bonds_to_metal_atoms_Å": ["Cl: Cl122–Y101 2.95, Cl122–Y104 2.80, Cl122–Y106 2.94", "Cl: Cl123–Y99 2.84, Cl123–Y103 2.90, Cl123–Y106 3.15", "Cl: Cl124–Y53 2.74, Cl124–Y60 2.74, Cl124–Y68 3.14, Cl124–Y106 2.70", "py: N127–Y106 2.47"], "rise_from_its_starting_place_Å": 0.79, "bader_charges_e": {"Y106": 2.19, "Cl122": -0.81, "Cl123": -0.82, "Cl124": -0.82, "N127": -1.34, "sum over the ligands": -2.4}, "gap_eV": {"r²SCAN+rVV10": 3.1, "HSE06-D3(BJ)": 4.16}, "band_edges_from_the_vacuum_eV": {"r²SCAN+rVV10": {"highest_filled": -5.15, "lowest_empty": -2.05}, "HSE06-D3(BJ)": {"highest_filled": -5.83, "lowest_empty": -1.67}}, "dipole_e_Å": 0.55, "positions_Å": "Y53 11.15 4.28 9.75; Y60 7.34 4.38 9.90; Y68 9.10 1.09 10.25; O80 11.22 8.77 14.34; O88 9.51 0.85 12.39; Y99 7.40 -0.12 13.10; Y101 11.41 6.69 13.12; Y103 11.57 0.05 13.27; Y104 7.51 6.64 13.20; Y106 9.35 2.42 14.01; O109 16.78 5.21 14.36; O111 7.21 2.04 13.74; O115 11.49 2.17 14.00; O119 14.91 2.03 14.26; H121 16.69 5.32 15.31; Cl122 9.40 5.27 14.75; Cl123 9.38 -0.53 15.09; Cl124 9.31 3.85 11.73; H125 11.32 8.80 15.30; H126 14.69 1.94 15.19; N127 9.09 2.42 16.47; C128 7.91 2.13 17.04; C129 7.75 2.08 18.42; C130 8.85 2.32 19.23; C131 10.07 2.62 18.63; C132 10.15 2.66 17.25; H133 7.09 1.94 16.36; H134 6.78 1.84 18.84; H135 8.76 2.28 20.31; H136 10.96 2.81 19.23; H137 11.07 2.88 16.73"}, {"state": "pyridine", "formula": "C₅H₅N", "bader_charges_e": {"N1": -1.24}}, {"state": "the surface without its Y atom and with 3 H in its place", "formula": "Y₄₇H₃O₇₂", "other_starts_relaxed_by_dft_lie_higher_by_eV": [0.07, 0.17], "bonded_neighbours_Å": {"H120": "O108 0.97", "H121": "O110 0.96", "H122": "O114 0.96", "O80": "Y60 2.18, Y53 2.19, Y68 2.25", "O108": "H120 0.97, Y106 2.28, Y99 2.29", "O88": "Y99 2.20, Y68 2.22, Y103 2.22", "O114": "H122 0.96, Y103 2.25, Y98 2.29", "O110": "H121 0.96, Y104 2.28, Y101 2.30"}, "gap_eV": {"r²SCAN+rVV10": 3.47, "HSE06-D3(BJ)": 4.33}, "dipole_e_Å": 0.17, "positions_Å": "O80 9.27 3.40 10.96; O88 9.50 0.53 12.39; O108 7.21 2.18 13.59; O110 9.44 5.61 14.13; O114 11.70 2.14 14.16; H120 8.04 2.54 13.25; H121 9.41 4.77 14.59; H122 11.26 2.61 14.87"}, {"state": "YCl₃(py)", "formula": "YC₅H₅NCl₃", "bonded_neighbours_Å": {"Y1": "N5 2.39, Cl4 2.46, Cl3 2.47, Cl2 2.47"}, "bader_charges_e": {"Y1": 2.14, "Cl2": -0.74, "Cl3": -0.74, "Cl4": -0.74, "N5": -1.37}, "homo_lumo_gap_eV": {"r²SCAN+rVV10": 3.97, "HSE06-D3(BJ)": 4.96}, "positions_Å": "Y1 8.25 10.88 10.03; Cl2 10.11 10.88 11.66; Cl3 6.07 9.87 10.60; Cl4 8.21 12.70 8.37; N5 9.06 9.08 8.67; C6 10.37 8.81 8.58; C7 10.87 7.82 7.77; C8 9.98 7.06 7.01; C9 8.63 7.33 7.10; C10 8.20 8.35 7.94; H11 11.02 9.42 9.20; H12 11.94 7.64 7.73; H13 10.35 6.28 6.36; H14 7.90 6.77 6.53; H15 7.15 8.58 8.06"}, {"state": "HCl", "formula": "HCl", "bonded_neighbours_Å": {"H1": "Cl2 1.28"}, "bader_charges_e": {"H1": 0.29, "Cl2": -0.29}}, {"state": "H₂O", "formula": "H₂O", "bonded_neighbours_Å": {"H1": "O2 0.96"}, "bader_charges_e": {"H1": 0.57, "O2": -1.14}}]}, "run_times": ["r²SCAN+rVV10 relaxation in our DFT code, with the learned potential PET-MAD choosing the steps, 23 runs (120 to 137 atoms): 65 to 473 s each on 16 vCPUs (AMD EPYC, Intel Xeon).", "r²SCAN+rVV10 single point in our DFT code, with a search for lower electronic states, 23 runs (120 to 137 atoms): 119 to 816 s each on 16 vCPUs (AMD EPYC, Intel Xeon, Intel Xeon 6975P-C).", "search for low forms with the learned potential PET-MAD and D3(BJ), 21 runs (122 to 150 atoms): 953 to 5,268 s each on 16 vCPUs (AMD EPYC, Intel Xeon).", "search for low forms with the learned potential PET-MAD and D3(BJ) (120 atoms): 2,345 s on 32 vCPUs (AMD EPYC).", "rev-vdW-DF2 single point in our DFT code, with a search for lower electronic states, 5 runs (120 to 137 atoms): 70 to 107 s each on 16 vCPUs (AMD EPYC).", "RPBE single point in our DFT code, with a search for lower electronic states, 5 runs (120 to 137 atoms): 60 to 105 s each on 16 vCPUs (AMD EPYC, AMD EPYC 9755, Intel Xeon).", "HSE06-D3(BJ) single point in our DFT code, with a search for lower electronic states, 3 runs (120 to 122 atoms): 18 to 21 s each on one H200.", "ωB97M-V single point in our DFT code, with a search for lower electronic states, 2 runs (120 to 122 atoms): 44 to 51 s each on one H200.", "HSE06-D3(BJ) single point in our DFT code, with a search for lower electronic states, 2 runs (126 to 137 atoms): 24 to 28 s each on one H100.", "ωB97M-V single point in our DFT code, with a search for lower electronic states, 3 runs (122 to 137 atoms): 58 to 62 s each on one H100.", "search for a molecule's low forms with the learned potential OrbMol-v2, 4 runs (2 to 15 atoms): 8 to 45 s each on 8 vCPUs (AMD EPYC, Intel Xeon).", "r²SCAN+rVV10 relaxation of a molecule in our DFT code, with the learned potential OrbMol-v2 choosing the steps, 4 runs (2 to 15 atoms): 13 to 208 s each on 16 vCPUs (AMD EPYC, Intel Xeon).", "r²SCAN+rVV10 single point of a molecule in our DFT code, with a search for lower electronic states, 3 runs (2 to 11 atoms): 32 to 74 s each on 8 vCPUs (AMD EPYC).", "rev-vdW-DF2 single point of a molecule in our DFT code, with a search for lower electronic states, 3 runs (2 to 11 atoms): 18 to 30 s each on 8 vCPUs (AMD EPYC).", "RPBE single point of a molecule in our DFT code, with a search for lower electronic states, 3 runs (2 to 11 atoms): 9 to 16 s each on 8 vCPUs (AMD EPYC).", "HSE06-D3(BJ) single point of a molecule in our DFT code, with a search for lower electronic states, 3 runs (2 to 11 atoms): 17 to 37 s each on 8 vCPUs (AMD EPYC).", "ωB97M-V single point of a molecule in our DFT code, with a search for lower electronic states, 3 runs (2 to 11 atoms): 60 to 92 s each on 8 vCPUs (AMD EPYC).", "r²SCAN+rVV10 single point of a molecule in our DFT code, with a search for lower electronic states (15 atoms): 110 s on 16 vCPUs (Intel Xeon).", "rev-vdW-DF2 single point of a molecule in our DFT code, with a search for lower electronic states (15 atoms): 35 s on 16 vCPUs (AMD EPYC).", "RPBE single point of a molecule in our DFT code, with a search for lower electronic states (15 atoms): 46 s on 16 vCPUs (Intel Xeon).", "HSE06-D3(BJ) single point of a molecule in our DFT code, with a search for lower electronic states (15 atoms): 111 s on 16 vCPUs (Intel Xeon Platinum 8259CL).", "ωB97M-V single point of a molecule in our DFT code, with a search for lower electronic states (15 atoms): 204 s on 16 vCPUs (AMD EPYC).", "r²SCAN+rVV10 single point of the bulk crystal in our DFT code, with a search for lower electronic states (40 atoms): 28 s on 16 vCPUs (AMD EPYC).", "rev-vdW-DF2 single point of the bulk crystal in our DFT code, with a search for lower electronic states (40 atoms): 12 s on 16 vCPUs (AMD EPYC).", "RPBE single point of the bulk crystal in our DFT code, with a search for lower electronic states (40 atoms): 16 s on 16 vCPUs (AMD EPYC).", "HSE06-D3(BJ) single point of the bulk crystal in our DFT code, with a search for lower electronic states (40 atoms): 26 s on one H200.", "ωB97M-V single point of the bulk crystal in our DFT code, with a search for lower electronic states (40 atoms): 66 s on one H200."]}